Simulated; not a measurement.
{"formula": "Sc3Ni8In", "space_group": "R3m", "property": "Bader charges", "method": {"name": "r²SCAN, with Bader's analysis of the density", "program": "our DFT code", "known_error": "In our tests on over 100 crystals, our DFT code's and VASP's mean charges of an element differed by 0.01 e in the median, and by about 0.3 e at most, in perchlorates, where our DFT code's match a calculation with all the electrons."}, "notes": ["Sites are numbered by element in the order of the structure's list, and are given only where an element's atoms differ by 0.05 e or more.", "A Bader charge is not an oxidation state: in a salt it's usually smaller, and in an alloy it also counts how the atoms share the space.", "Our own script averages the atoms' charges, and gives any maximum of the density on a bond between two like atoms of a non-metal or metalloid to those atoms.", "Electrons between the atoms, as in an electride, count as an atom's unless the density has a maximum there."], "values": {"mean_charges_e": {"Sc": 1.53, "Ni": -0.6, "In": 0.22}, "charges_of_unlike_sites_e": {"Ni1": -0.49, "Ni2": -0.69, "Ni3": -0.64, "Ni4": -0.57}, "mean_basin_volumes_Å3": {"Sc": 10.5, "Ni": 13.9, "In": 17.3}}, "structure": {"cell": {"a": 4.836, "c": 23.757}, "sites": [["Sc", "3a", 0, 0, 0], ["Sc", "3a", 0, 0, 0.1263], ["Sc", "3a", 0, 0, 0.5049], ["Ni", "3a", 0, 0, 0.3145], ["Ni", "3a", 0, 0, 0.8142], ["Ni", "9b", 0.1665, 0.8335, 0.3988], ["Ni", "9b", 0.1675, 0.8325, 0.8971], ["In", "3a", 0, 0, 0.6284]], "relaxed_in": "r²SCAN", "starting_structure": "a calculated one from the Alexandria database"}, "ground_state": {"method": "r²SCAN", "program": "our DFT code", "energy_above_hull_meV_per_atom": 0, "magnetic_order": "none"}, "run_times": {"this_property": ["Our DFT code, r²SCAN single point with Bader charges (12 atoms, 500 k-points): 68 s on 4 vCPUs (AMD EPYC)."]}}